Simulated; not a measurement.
{"material": "amorphous SiO₂/largely crystalline HfO₂ with an oxide layer of 75% Yb and 25% Ti", "family": "dipole layers between amorphous silica and largely crystalline hafnia", "design": {"dopant": "Ti", "codopant": "Yb", "share": 75}, "added_cations_1e14_per_cm2": {"Ti": 1.81, "Yb": 5.44}, "method": "Learned potentials made this structure. NEP89 quenched the two films, and PET-MAD relaxed them, and then, with every mass set to 25 u, melted the middle of the stack at 5000 K, held it at 3200 K for 4.5 ps, cooled it to 1400 K in 9 ps and then to 100 K, and relaxed it. r²SCAN in VASP at 420 eV (PAW, Γ point, dipole correction) then relaxed it for up to 12 steps, towards 0.12 eV/Å. Atoms tagged 0 stayed where the potentials put them, and those tagged 2 moved as one body. A threshold shift is the vacuum step of a blank, which is the same stack with a layer of HfO₂, less this stack's. The learned potential is poor for open 4f shells, so it melted Lu in place of Yb, and only the DFT relaxation tells the two apart. There Yb is trivalent, with its 4f electrons held in the core, so their levels are left out of the gap. Our DFT code has no PAW file of Eu, Gd or Yb with 4f in the core, so VASP calculated these cells. The undoped ones are our DFT code's.", "check_against_measurements": "This method missed its check: for six elements, differences between mean shifts were 0.32 V off, where 0.25 was allowed and predicting no change gives 0.44. That supports a large change's direction, and not its size. The other quantities are unchecked. Measured with Ti alone, in other stacks: about +0.25 V for 1 nm of its oxide (Maeng et al., Applied Physics Letters 96, 082905, 2010). No measured shift was compared for Yb.", "limits": "There is no silicon channel, gate metal or fixed charge, and the layer was put at the interface by hand. The potentials have no explicit long-range electrostatics. PET-MAD's energies favour large dipoles more than r²SCAN's do, so it probably exaggerates differences between layers. The slab's free faces can set its gap. The melt's height is fixed by an assumed volume for each oxide, which the added thickness mostly repeats.", "note": "This is one small glass. Its step scatters from glass to glass by 0.6 to 1.2 V, depending on the layer, so only the mean of many is a prediction. A state's shares are of its weight inside VASP's PAW spheres, and another division would give other shares.", "zero_of_the_shifts": "The blank only adds HfO₂ to HfO₂, which should shift nothing, yet its vacuum step lies 0.26 ± 0.05 V from that of the stack with no layer, for an unknown cause. So the zero of these shifts is unsure by about that much, and those from the blank were mostly more negative than the measured ones. This layer's mean shift is negative from the blank and positive from the stack with no layer, so the calculation doesn't show which way it moves a threshold.", "threshold_shift_of_all_cells_V": {"mean": -0.137, "standard_error": 0.068, "cells": 126, "mean_from_the_stack_with_no_layer": 0.123}, "r2SCAN": {"vacuum_step_hafnia_less_silica_eV": -0.959, "slab_gap_eV": 3.131, "highest_filled_state_shares": {"O": 0.94, "Si": 0.0, "Hf": 0.06, "Ti": 0.0, "Yb": 0.0}, "lowest_empty_state_shares": {"O": 0.12, "Si": 0.01, "Hf": 0.01, "Ti": 0.84, "Yb": 0.02}, "threshold_shift_V": -0.212, "largest_force_left_eV_per_angstrom": 0.136, "dopants": {"Ti": {"effective_coordination_number": 3.89, "oxygen_bond_angstrom": 1.837, "share_of_its_oxygens_on_Si": 0.38, "share_of_its_oxygens_on_Hf": 0.5}, "Yb": {"effective_coordination_number": 4.91, "oxygen_bond_angstrom": 2.197, "share_of_its_oxygens_on_Si": 0.46, "share_of_its_oxygens_on_Hf": 0.54}}, "Si_O_Si_bridges": 41, "oxygens_on_one_Si": 13, "O_O_bonds": 0}, "structure_from_the_learned_potentials": {"cell_angstrom": [10.5, 10.5, 29.0], "elements": "O O O O O Si Si O O O O O O O Si O O Si O O O Si Si Si Si O O Si O O O Si O Si O O O O O O O Si O O O Si O Si O O Si Si O O Si O Si O O Si Si O O O Si O Si O O Si O Si Hf Hf Hf Hf Hf O O O O Hf O O Hf O Hf Hf Hf O O O O Hf O Hf O O O O O O O O O O O O O O O Hf Hf O Hf O Hf O O O Hf O Hf O O O O Hf O Hf O Hf Hf Hf O O O O O O O O O Hf O O Ti Yb O O O O O O Yb Yb O O Yb Ti O O O Yb Yb", "tags": "111011110011111000011110100010110000011011011000010000010010110001100001212121212122212122111222111222212211211212212212111122111111212212212211111111111111111111111", "positions_angstrom": [[4.965, 10.335, 11.588], [3.745, 9.696, 13.886], [2.121, 4.763, 10.099], [6.349, 4.383, 5.757], [6.917, 8.852, 9.4], [5.129, 9.789, 13.122], [1.391, 3.984, 11.368], [7.692, 10.247, 16.264], [3.03, 7.819, 6.11], [0.044, 4.913, 8.488], [10.497, 0.396, 9.788], [7.812, 4.892, 11.219], [8.021, 10.199, 11.448], [7.093, 6.433, 14.004], [6.245, 10.239, 15.556], [4.617, 9.996, 6.278], [5.6, 1.878, 5.764], [1.66, 4.864, 8.544], [2.139, 3.711, 7.512], [1.343, 8.904, 15.027], [7.824, 7.569, 11.602], [6.443, 5.072, 10.322], [2.486, 8.872, 9.467], [7.954, 4.515, 6.022], [7.445, 7.799, 13.137], [3.749, 8.804, 8.459], [10.024, 2.492, 7.443], [2.183, 3.877, 5.891], [6.288, 3.466, 9.86], [4.959, 3.397, 7.837], [1.857, 2.292, 15.16], [8.925, 3.707, 11.351], [3.728, 3.622, 5.461], [8.817, 10.15, 6.158], [9.662, 0.844, 5.426], [1.021, 2.878, 5.296], [1.15, 9.013, 8.456], [2.359, 4.562, 12.572], [6.534, 6.244, 9.158], [2.187, 6.271, 7.949], [10.382, 4.441, 11.697], [3.772, 0.857, 11.193], [5.723, 0.973, 8.236], [9.454, 8.503, 9.9], [2.467, 10.469, 10.38], [6.803, 7.678, 8.309], [1.872, 5.429, 5.482], [10.202, 9.527, 8.94], [5.679, 7.827, 7.14], [3.004, 1.395, 12.461], [5.149, 3.364, 6.209], [10.038, 2.383, 5.815], [9.385, 9.998, 7.659], [8.171, 4.303, 7.637], [5.798, 0.552, 6.654], [4.237, 1.925, 10.09], [9.48, 3.697, 8.385], [8.848, 3.365, 5.276], [0.466, 0.348, 12.381], [4.233, 8.568, 6.944], [8.025, 8.856, 10.617], [9.132, 3.108, 9.832], [7.244, 10.468, 6.274], [8.555, 5.945, 5.505], [9.135, 7.288, 6.224], [1.294, 2.436, 10.852], [5.376, 2.405, 9.032], [8.223, 7.359, 7.583], [0.26, 7.228, 6.402], [1.817, 6.752, 6.438], [8.934, 8.699, 5.423], [0.999, 0.847, 10.945], [0.874, 1.318, 23.288], [4.735, 4.883, 19.71], [3.469, 3.069, 22.203], [0.476, 4.186, 19.867], [8.717, 6.568, 22.18], [10.161, 0.627, 15.097], [2.352, 4.817, 21.908], [5.784, 6.656, 19.413], [7.597, 4.819, 21.896], [0.241, 2.138, 16.382], [4.839, 3.073, 23.677], [7.282, 10.063, 23.713], [6.134, 1.317, 23.3], [0.566, 6.072, 19.141], [3.47, 6.57, 22.201], [7.873, 3.154, 18.372], [8.715, 10.068, 22.179], [2.026, 3.066, 23.724], [1.876, 5.634, 15.999], [0.506, 3.768, 17.912], [8.854, 8.428, 17.918], [6.134, 4.818, 23.297], [10.084, 3.068, 23.655], [0.878, 4.816, 23.29], [3.475, 6.528, 20.076], [1.5, 1.175, 17.839], [6.357, 6.245, 16.517], [4.879, 1.325, 21.718], [4.879, 8.319, 21.716], [7.283, 6.569, 23.711], [2.024, 6.569, 23.717], [1.378, 2.415, 19.991], [7.598, 8.318, 21.892], [10.126, 1.322, 21.698], [6.704, 1.547, 18.585], [8.552, 5.208, 17.724], [10.127, 8.322, 21.7], [5.183, 5.506, 11.247], [3.619, 8.054, 17.565], [6.135, 8.316, 23.295], [7.436, 6.87, 18.398], [7.282, 3.07, 23.713], [0.878, 8.32, 23.288], [9.214, 3.146, 19.987], [3.467, 10.072, 22.2], [4.838, 10.072, 23.672], [6.29, 8.913, 18.623], [2.023, 10.069, 23.721], [2.399, 7.619, 16.097], [8.662, 6.85, 20.006], [4.448, 8.312, 19.354], [3.696, 10.221, 19.818], [10.085, 6.57, 23.654], [4.838, 6.57, 23.676], [0.845, 9.68, 19.549], [7.637, 10.35, 18.355], [4.056, 2.803, 17.745], [0.096, 5.594, 17.017], [4.679, 3.551, 15.106], [10.497, 0.936, 19.534], [8.715, 3.069, 22.18], [10.317, 8.005, 19.359], [2.351, 1.321, 21.905], [10.126, 4.817, 21.702], [8.813, 10.209, 20.002], [2.353, 8.322, 21.907], [4.877, 4.823, 21.717], [5.205, 0.775, 16.201], [10.082, 10.074, 23.654], [7.598, 1.318, 21.902], [0.733, 7.696, 17.283], [3.082, 1.572, 19.055], [9.31, 1.386, 17.893], [9.433, 6.609, 15.667], [5.306, 2.596, 16.452], [1.899, 0.352, 14.087], [8.657, 2.577, 12.455], [7.074, 3.246, 16.459], [5.814, 8.275, 13.054], [6.478, 4.213, 19.196], [8.454, 8.789, 13.923], [3.877, 6.582, 14.478], [3.54, 6.38, 11.953], [8.023, 4.994, 15.49], [9.875, 3.868, 15.701], [5.671, 8.722, 15.661], [9.731, 8.774, 15.774], [5.586, 7.037, 15.078], [2.643, 7.83, 10.665], [6.322, 0.142, 13.939], [3.675, 3.225, 20.142], [2.749, 4.142, 14.695], [8.84, 0.589, 13.14]]}, "structure_after_r2SCAN": {"cell_angstrom": [10.5, 10.5, 29.0], "elements": "O O O O O Si Si O O O O O O O Si O O Si O O O Si Si Si Si O O Si O O O Si O Si O O O O O O O Si O O O Si O Si O O Si Si O O Si O Si O O Si Si O O O Si O Si O O Si O Si Hf Hf Hf Hf Hf O O O O Hf O O Hf O Hf Hf Hf O O O O Hf O Hf O O O O O O O O O O O O O O O Hf Hf O Hf O Hf O O O Hf O Hf O O O O Hf O Hf O Hf Hf Hf O O O O O O O O O Hf O O Ti Yb O O O O O O Yb Yb O O Yb Ti O O O Yb Yb", "tags": "111011110011111000011110100010110000011011011000010000010010110001100001212121212122212122111222111222212211211212212212111122111111212212212211111111111111111111111", "positions_angstrom": [[4.885, 10.271, 11.394], [3.611, 9.51, 13.63], [2.108, 4.764, 10.096], [6.349, 4.383, 5.757], [6.925, 8.88, 9.353], [5.006, 9.641, 12.89], [1.349, 3.978, 11.342], [7.541, 10.147, 16.028], [3.03, 7.819, 6.11], [0.044, 4.913, 8.488], [10.46, 0.424, 9.732], [7.775, 4.886, 11.209], [8.014, 10.178, 11.382], [6.93, 6.298, 13.815], [6.102, 10.09, 15.316], [4.617, 9.996, 6.278], [5.6, 1.878, 5.764], [1.66, 4.864, 8.544], [2.139, 3.711, 7.512], [1.206, 8.737, 14.805], [7.782, 7.509, 11.473], [6.408, 5.064, 10.303], [2.477, 8.879, 9.454], [7.954, 4.515, 6.022], [7.305, 7.673, 12.985], [3.749, 8.804, 8.459], [10.024, 2.492, 7.443], [2.183, 3.877, 5.891], [6.286, 3.45, 9.854], [4.959, 3.397, 7.837], [1.705, 2.138, 15.007], [8.882, 3.699, 11.331], [3.728, 3.622, 5.461], [8.817, 10.15, 6.158], [9.662, 0.844, 5.426], [1.021, 2.878, 5.296], [1.15, 9.013, 8.456], [2.311, 4.521, 12.542], [6.512, 6.244, 9.146], [2.187, 6.271, 7.949], [10.337, 4.435, 11.667], [3.719, 0.859, 11.12], [5.723, 0.973, 8.236], [9.476, 8.482, 9.89], [2.418, 10.488, 10.319], [6.803, 7.678, 8.309], [1.872, 5.429, 5.482], [10.202, 9.527, 8.94], [5.679, 7.827, 7.14], [2.977, 1.355, 12.423], [5.149, 3.364, 6.209], [10.038, 2.383, 5.815], [9.385, 9.998, 7.659], [8.171, 4.303, 7.637], [5.798, 0.552, 6.654], [4.185, 1.954, 10.049], [9.48, 3.697, 8.385], [8.848, 3.365, 5.276], [0.398, 0.335, 12.308], [4.233, 8.568, 6.944], [8.029, 8.836, 10.563], [9.112, 3.098, 9.822], [7.244, 10.468, 6.274], [8.555, 5.945, 5.505], [9.135, 7.288, 6.224], [1.264, 2.439, 10.816], [5.365, 2.401, 9.028], [8.223, 7.359, 7.583], [0.26, 7.228, 6.402], [1.817, 6.752, 6.438], [8.934, 8.699, 5.423], [0.957, 0.854, 10.892], [0.601, 1.175, 22.976], [4.496, 4.768, 19.415], [3.196, 2.925, 21.892], [0.243, 4.043, 19.61], [8.444, 6.425, 21.868], [10.044, 0.448, 14.946], [2.079, 4.674, 21.596], [5.589, 6.511, 19.189], [7.324, 4.676, 21.584], [0.064, 2.005, 16.177], [4.566, 2.929, 23.365], [7.008, 9.919, 23.402], [5.86, 1.173, 22.988], [0.338, 5.921, 18.894], [3.196, 6.427, 21.889], [7.673, 3.015, 18.085], [8.442, 9.925, 21.867], [1.753, 2.922, 23.413], [1.733, 5.458, 15.846], [0.294, 3.613, 17.673], [8.632, 8.267, 17.655], [5.861, 4.675, 22.985], [9.811, 2.924, 23.343], [0.605, 4.672, 22.978], [3.243, 6.393, 19.772], [1.264, 1.027, 17.629], [6.16, 6.041, 16.325], [4.606, 1.181, 21.406], [4.606, 8.175, 21.405], [7.01, 6.425, 23.399], [1.751, 6.425, 23.405], [1.121, 2.28, 19.74], [7.325, 8.174, 21.581], [9.853, 1.178, 21.387], [6.465, 1.409, 18.228], [8.364, 5.053, 17.457], [9.854, 8.179, 21.388], [5.13, 5.473, 11.211], [3.478, 7.884, 17.295], [5.862, 8.172, 22.983], [7.225, 6.713, 18.142], [7.009, 2.926, 23.401], [0.605, 8.176, 22.976], [8.965, 3.01, 19.71], [3.194, 9.928, 21.888], [4.565, 9.928, 23.36], [6.078, 8.774, 18.37], [1.75, 9.925, 23.409], [2.222, 7.44, 15.885], [8.436, 6.688, 19.73], [4.261, 8.168, 19.106], [3.448, 10.045, 19.552], [9.812, 6.426, 23.343], [4.565, 6.426, 23.365], [0.576, 9.534, 19.282], [7.413, 10.207, 18.091], [3.786, 2.526, 17.46], [-0.085, 5.442, 16.776], [4.608, 3.428, 14.966], [10.251, 0.802, 19.272], [8.442, 2.926, 21.868], [10.09, 7.85, 19.095], [2.078, 1.177, 21.593], [9.853, 4.673, 21.39], [8.56, 10.083, 19.724], [2.08, 8.178, 21.595], [4.604, 4.68, 21.405], [5.016, 0.6, 15.924], [9.809, 9.931, 23.342], [7.324, 1.174, 21.59], [0.544, 7.532, 17.047], [2.841, 1.421, 18.833], [9.087, 1.267, 17.644], [9.28, 6.444, 15.411], [5.189, 2.4, 16.301], [1.814, 0.204, 13.968], [8.592, 2.569, 12.433], [6.995, 3.038, 16.162], [5.672, 8.125, 12.805], [6.176, 4.048, 18.762], [8.285, 8.663, 13.796], [3.69, 6.475, 14.31], [3.487, 6.366, 11.926], [7.887, 4.808, 15.218], [9.739, 3.731, 15.451], [5.577, 8.562, 15.438], [9.596, 8.607, 15.566], [5.424, 6.863, 14.91], [2.611, 7.843, 10.655], [6.189, -0.011, 13.71], [3.412, 3.12, 19.837], [2.657, 3.963, 14.599], [8.755, 0.557, 13.087]]}, "run_times": ["melt and quench of 2 cells with the learned potential PET-MAD, 64 runs (165 atoms): 2,220 to 6,643 s each on 4 vCPUs (AMD EPYC, Intel Xeon).", "r²SCAN relaxation in VASP, 127 runs (165 atoms): 1,233 to 15,288 s each on 16 vCPUs (AMD EPYC, Intel Xeon).", "HSE06 single point in VASP, 4 runs (165 atoms): 1,239 to 1,842 s each on 16 vCPUs (AMD EPYC, Intel Xeon)."]}